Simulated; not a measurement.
{"subject": "Segregation of O to the coincidence interface of Ru(0001) with two sheets of graphene", "series": ["Guests at the coincidence interface of Ru(0001) with two sheets of graphene, in which the guest changes", "O at the interfaces of Ru (hcp), in which the other material or the faces that meet changes"], "method": "Plane-wave PAW r²SCAN+rVV10, at a cutoff of 540 eV, with no spin–orbit coupling, zero-point energy or entropy. The periodic cell has 155 sites and one guest for every 0.82 nm² of the interface, 9.7 Å from its images. Its size is fixed, and its second interface, whose atoms are held, is 15.4 Å away across the Ru. The learned potential PET-MAD proposed forms at the interface from 68 starts. r²SCAN+rVV10 relaxed 6 of those forms, mostly the likeliest to be lowest. The perfect crystal, in a cell of 96 sites, was searched likewise. The starts had the guest both on sites and in holes, and an atom that it replaces goes to the perfect crystal. A guest beside a vacancy wasn't tried, and a large one may lie lower there. Nor was it tried on the sites of the C or inside that, where it may lie lower. Relaxations ran to 0.015 eV/Å, looser than the program's default, on 6 k-points with a Gaussian smearing of 0.25 eV. Each energy is a single point on 31 k-points, at a smearing of 0.15 eV, with a search for lower electronic states, extrapolated to no smearing. In those the program solves a few k-points and interpolates to the rest, which isn't its default, and the search's trials take a coarser mesh. The other cells' meshes are about as dense. The other methods are such single points on r²SCAN+rVV10's lowest structures, scaled to their own volume of Ru: rev-vdW-DF2 (510 eV, lengths × 1.0054) and RPBE+D4 (510 eV, lengths × 1.0022). Neighbours are an element's atoms up to 1.25 times as far as its nearest. A segregation energy is a form's energy less that of the guest's lowest form in the perfect crystal, so a negative one means that the interface binds it. Whether the guest would dissolve or precipitate isn't tested.", "known_errors": "In our tests on 6 cases at interfaces, twice the area moved the lowest segregation energy by 0.04 eV on average (8% of the mean size, and at most 0.11 eV), and the change in the work of separation by 0.07 eV on average (8% of the mean size, and at most 0.18 eV). Harder searches on other potentials found a form over 0.05 eV lower, in the bulk or at the interface, in none of 20 random cases, and on the faces in 4 of 20. None of those tests had a compound wire or SiO2. ", "lab_check": "Too few measurements could be compared to pass or fail our segregation energies at interfaces. Against the only one, a loosely measured enthalpy at Al's interface with Al₂O₃, r²SCAN bound the guest too weakly, by 57% of the measured size.", "clean_interface": {"method": "r²SCAN+rVV10", "surface_cells_of_wire_and_partner": [13, 16], "angle_between_their_shortest_lattice_vectors_deg": 13.9, "wire_strain_percent": 0, "partner_principal_strains_percent": [-1.0, -1.0], "wire_thickness_A": 15.4, "partner_thickness_A": 6.3, "wire_atoms_in_a_full_layer": 13, "wire_atoms_added_at_the_interface": 0, "wires_outer_layers": [{"atoms": 13, "spacing_from_the_partners_first_layer_A": 2.46}], "pairs_across_the_interface": {"Ru-C": {"shortest_A": 2.22, "within_2.66_A": {"pairs_per_nm2": 19.5, "mean_A": 2.38}}}, "work_of_separation_J_m2": 0.72, "work_of_parting_one_layer_within_the_wire_J_m2": 6.76, "found_by": "learned potentials' searches over translations and the number of the wire's atoms, with the lowest forms relaxed in r²SCAN+rVV10. The orientation and termination were chosen, and the interface was kept sharp."}, "doubts": ["Some of these results are doubtful; see the notes after them."], "in_the_perfect_crystal": [{"form": "interstitial", "r²SCAN+rVV10": {"nearest_site_of_the_clean_cell_A": 1.49, "guest_to_neighbours_A": {"Ru": [1.87, 1.9, 1.9, 1.9]}, "guest_Voronoi_volume_A3": 9.8, "largest_move_of_the_host_A": 0.38, "guest_Bader_charge_e": -0.98}}, {"form": "in place of Ru", "r²SCAN+rVV10": {"site_without_the_guest": {"neighbours": "12 Ru at a mean 2.66 Å", "Voronoi_volume_A3": 13.4}, "guest_off_that_site_A": 0.98, "guest_to_neighbours_A": {"Ru": [1.97, 1.97, 1.97]}, "guest_Voronoi_volume_A3": 12.9, "largest_move_of_the_host_A": 0.05, "guest_Bader_charge_e": -0.89, "above_the_lowest_eV": 0.34}}], "at_the_interface": [{"form": "interstitial, 0.4 Å from the plane", "such_places_per_nm2": 3.66, "r²SCAN+rVV10": {"nearest_site_of_the_clean_cell_A": 1.74, "guest_to_neighbours_A": {"Ru": [1.91, 1.91, 1.93], "C": [2.26, 2.49, 2.58, 2.6]}, "guest_Voronoi_volume_A3": 10.4, "largest_move_of_the_host_A": 0.42, "guest_Bader_charge_e": -0.93, "segregation_energy_eV": -2.98}}, {"form": "interstitial, 0.4 Å from the plane", "such_places_per_nm2": 1.22, "r²SCAN+rVV10": {"nearest_site_of_the_clean_cell_A": 1.75, "guest_to_neighbours_A": {"Ru": [1.91, 1.91, 1.91], "C": [2.31, 2.6, 2.6, 2.6]}, "guest_Voronoi_volume_A3": 10.6, "largest_move_of_the_host_A": 0.21, "guest_Bader_charge_e": -0.94, "segregation_energy_eV": -2.73}}, {"form": "in place of Ru, 1.1 Å from the plane (the roomiest site)", "such_places_per_nm2": 3.66, "r²SCAN+rVV10": {"site_without_the_guest": {"neighbours": "9 Ru at a mean 2.64 Å and 8 C at a mean 3.23 Å", "Voronoi_volume_A3": 14.4}, "guest_off_that_site_A": 1.02, "guest_to_neighbours_A": {"Ru": [1.96, 2.0, 2.11]}, "guest_Voronoi_volume_A3": 13.8, "largest_move_of_the_host_A": 0.27, "guest_Bader_charge_e": -0.91, "segregation_energy_eV": -1.92}}], "lowest_form": {"segregation_energy_eV": {"r²SCAN+rVV10": -2.98, "rev-vdW-DF2": -2.89, "RPBE+D4": -3.2}, "agreement": "The methods agree on the sign. In r²SCAN+rVV10, rev-vdW-DF2 and RPBE+D4 the interface binds the guest. They span 0.31 eV, or 10% of the largest."}, "cohesion": {"method": "The cell is parted between its two materials by 13 Å of vacuum, with a dipole correction, and relaxed. The change in the work of separation is the guest's energy on the faces less that in its lowest form at the interface (Rice and Wang's measure), so a positive one strengthens it and a negative one embrittles it. This is ideal brittle parting, with no plasticity, and it matters only as far as the guest gathers there. r²SCAN+rVV10 relaxed 4 of the potential's forms on the faces. The two materials stay joined at the cell's second interface.", "lab_check": "This sort missed its lab check, of the sign of a guest's effect on adhesion. With the guest in the lowest form that counted on either face, r²SCAN (in some cases r²SCAN+rVV10) had the right sign in 12 of 13 cases where it lowers a measured adhesion, and in 6 of 11 where it raises one (3 of 11 before we found values on oxides' faces unsound, and stopped counting them). With the guest kept on the wire's face those were 9 of 13 and 9 of 11. Most of the measurements are loose, and a bare face can be far more reactive than a real one.", "with_the_guest_on_the_face_of_the_wire": {"form": "added, 1.2 Å beyond the outermost plane of the face of Ru", "r²SCAN+rVV10": {"guest_to_neighbours_A": {"Ru": [1.98, 1.98, 1.98]}, "largest_move_of_the_host_A": 0.12, "guest_Bader_charge_e": -0.91, "change_in_work_function_eV": 0.06, "segregation_energy_eV": -4.37}, "change_in_work_of_separation_eV_per_guest": {"r²SCAN+rVV10": -1.39, "rev-vdW-DF2": -1.3, "RPBE+D4": -1.17}, "at_this_coverage": {"r²SCAN+rVV10": {"J_m2": -0.27, "percent_of_the_clean_work": -37.8}}, "agreement": "The methods agree on the sign. In r²SCAN+rVV10, rev-vdW-DF2 and RPBE+D4 it lowers the work of separation of the interface. They span 0.22 eV, or 16% of the largest."}, "with_the_guest_on_the_face_of_the_other_material": {"form": "added, 1.6 Å beyond the outermost plane of the face of C", "r²SCAN+rVV10": {"guest_to_neighbours_A": {"C": [1.45, 1.45]}, "largest_move_of_the_host_A": 0.42, "guest_Bader_charge_e": -0.85, "change_in_work_function_eV": 0.56, "segregation_energy_eV": -0.08}, "change_in_work_of_separation_eV_per_guest": {"r²SCAN+rVV10": 2.9, "rev-vdW-DF2": 2.74, "RPBE+D4": 2.94}, "at_this_coverage": {"r²SCAN+rVV10": {"J_m2": 0.57, "percent_of_the_clean_work": 78.8}}, "agreement": "The methods agree on the sign. In r²SCAN+rVV10, rev-vdW-DF2 and RPBE+D4 it raises the work of this parting, which isn't the easiest. They span 0.20 eV, or 7% of the largest."}}, "structure": {"about": "The lowest form at the interface, relaxed in r²SCAN+rVV10, in Å, from the guest outwards. The interface is normal to z.", "cell": [[9.439, 2.335, 0.0], [-6.742, 7.006, 0.0], [-5.394, 1.557, 21.679]], "atoms": "O 0.00 0.00 0.00; Ru 0.02 1.66 -0.94; Ru -1.43 -0.86 -0.93; Ru 1.47 -0.85 -0.92; C 0.05 0.10 2.26; C 0.38 -1.27 2.11; C 1.06 1.09 2.09; C -1.32 0.49 2.18; C -0.62 -2.22 1.86; Ru 0.03 -0.03 -2.97; C 1.72 -1.64 1.82; C -2.32 -0.48 1.97; C 2.38 0.69 1.82; C 0.70 2.43 1.84; C -1.65 1.85 1.95; C -1.97 -1.83 1.80; Ru -2.70 1.56 -0.91; C 2.72 -0.67 1.73; Ru 2.78 1.54 -0.90; Ru 0.01 -3.18 -0.89; C -0.64 2.81 1.79; C -0.29 -3.55 1.43; C 2.06 -2.99 1.49; Ru -1.34 2.32 -2.95; Ru -2.68 -0.02 -2.95; Ru 1.39 2.31 -2.96; Ru -1.32 -2.38 -2.94; C -3.65 -0.10 1.67; Ru 2.74 -0.02 -2.95; C 3.37 1.64 1.44; Ru 1.38 -2.37 -2.94; C -2.97 2.21 1.61; C 1.70 3.40 1.45; Ru 1.38 3.83 -0.85; Ru -1.31 3.86 -0.87; Ru -4.01 -0.80 -0.88; Ru -2.67 -3.12 -0.85; Ru 2.71 -3.12 -0.82; Ru 4.05 -0.80 -0.89; C -2.97 -2.80 1.43; C 4.06 -1.05 1.37; C -3.99 1.26 1.55; C -0.97 4.15 1.40; C -4.67 -1.06 1.42; C -3.33 3.59 1.42; C 0.38 -1.03 5.01; C 1.39 -0.05 4.99; C -0.97 -0.64 5.08; C 4.42 -2.44 1.37; C 1.06 1.31 5.01; C 5.10 -0.08 1.38; Ru 0.03 1.53 -5.07; Ru -1.32 -0.82 -5.07; Ru 1.39 -0.81 -5.07; C -1.31 0.73 5.14; C -0.29 1.70 5.08; C 0.71 -2.39 4.89; Ru -4.02 2.32 -2.96; Ru 4.06 -2.36 -2.93; Ru 4.08 2.31 -2.96; Ru 0.03 -4.70 -2.97; C -1.98 -1.61 5.01; C 2.74 -0.44 4.92; Ru -5.35 1.54 -0.93; C -5.34 1.65 1.29; C 2.07 2.29 4.89; C -2.66 1.12 5.08; C -0.30 -3.36 4.84; C -0.63 3.06 5.01; Ru -2.67 1.53 -5.10; C -1.65 -2.97 4.89; C 2.06 -2.78 4.88; Ru 2.73 1.53 -5.10; Ru 0.03 -3.15 -5.09; C 3.07 -1.80 4.90; C -3.33 -1.22 4.99; Ru 5.43 -0.03 -2.94; C 3.75 0.53 4.90; C -3.67 0.15 5.01; C -3.00 2.48 5.01; C 0.38 4.03 4.89; C -1.98 3.45 4.99; Ru -4.02 -0.81 -5.07; Ru 1.37 3.86 -5.07; Ru 4.08 -0.81 -5.07; Ru 2.73 -3.14 -5.07; C -6.38 0.67 1.37; C -5.69 3.04 1.38; C -2.66 -3.95 4.88; C -4.34 -2.19 4.92; C 4.42 -2.19 4.92; C -5.01 0.54 4.89; C -4.34 2.87 4.89; C 6.78 -1.84 1.36; Ru 0.03 -0.04 -7.20; C 5.44 -1.22 4.90; C -5.35 1.90 4.84; Ru -5.36 1.53 -5.08; Ru -1.32 2.30 -7.20; Ru -2.66 -0.04 -7.20; Ru 1.38 2.30 -7.20; Ru -1.32 -2.37 -7.20; Ru 2.73 -0.04 -7.20; Ru 1.38 -2.37 -7.20; Ru 6.77 -2.37 -2.94; C -6.03 -0.44 4.88; Ru 5.42 -3.14 -5.07; Ru -1.31 0.73 8.17; Ru 1.39 0.73 8.19; Ru 0.05 -1.61 8.19; Ru 6.77 -0.82 -5.07; C -8.05 2.44 1.36; C -6.70 2.28 4.79; Ru -4.01 2.30 -7.21; Ru 4.08 2.30 -7.21; Ru 0.03 -4.71 -7.20; Ru 4.08 -2.37 -7.20; Ru 0.04 3.08 8.19; Ru -2.66 -1.61 8.19; Ru 2.74 -1.61 8.19; Ru 5.43 -0.04 -7.20; Ru -2.66 3.07 8.19; Ru -4.01 0.72 8.19; C -7.71 1.31 4.84; Ru 0.04 1.52 -9.32; Ru -1.31 -0.82 -9.32; Ru 1.38 -0.82 -9.32; Ru -2.66 1.52 -9.33; Ru 2.73 1.51 -9.33; Ru 0.03 -3.15 -9.33; Ru -5.36 -1.61 8.19; Ru 5.44 -1.60 8.19; Ru 6.77 -2.37 -7.20; Ru 2.73 -3.15 -9.33; Ru 4.08 -0.82 -9.33; Ru -5.35 3.06 8.19; Ru 0.04 1.51 10.22; Ru -1.31 -0.82 10.22; Ru 1.39 -0.82 10.22; Ru -6.71 0.73 8.19; Ru -2.66 1.51 10.22; Ru -5.36 1.52 -9.33; Ru 5.43 1.51 -9.33; Ru -1.31 3.85 10.22; Ru -4.01 -0.83 10.23; Ru -2.66 -3.16 10.23; Ru 4.08 -0.83 10.23; Ru 5.43 -3.15 -9.33; Ru 6.78 -0.82 -9.33; Ru -5.35 1.51 10.22; Ru -4.01 3.84 10.23; Ru -8.05 3.07 8.19; Ru -6.71 -0.83 10.23; Ru 8.12 -3.16 -9.33; Ru -6.70 3.85 10.23; Ru -8.05 1.51 10.23"}, "notes_on_the_results": {"doubts": ["In RPBE+D4, at the interface, the program questioned a state or an energy (dispersion_reference_change)."]}, "run_times": ["r²SCAN+rVV10 stresses of the perfect crystal, for its lattice, in the DFT code (2 atoms): 25 s on 16 vCPUs (AMD EPYC).", "relaxations with the learned potential PET-MAD, which propose the guest's sites, 3 runs (96 to 155 atoms): 109 to 618 s each on 16 vCPUs (AMD EPYC).", "r²SCAN+rVV10 relaxation, 15 runs (96 to 156 atoms): 114 to 1,725 s each on 8 vCPUs (AMD EPYC, Intel Xeon).", "r²SCAN+rVV10 single point, with a search for lower electronic states, in the DFT code, 4 runs (96 to 155 atoms): 529 to 1,631 s each on 16 vCPUs (AMD EPYC, Intel Xeon).", "rev-vdW-DF2 stresses of the perfect crystal, for its lattice, in the DFT code (2 atoms): 16 s on 16 vCPUs (AMD EPYC).", "rev-vdW-DF2 single point, with a search for lower electronic states, in the DFT code, 2 runs (96 to 97 atoms): 614 to 619 s each on 8 vCPUs (Intel Xeon).", "RPBE+D4 stresses of the perfect crystal, for its lattice, in the DFT code (2 atoms): 14 s on 16 vCPUs (AMD EPYC).", "RPBE+D4 single point, with a search for lower electronic states, in the DFT code, 2 runs (96 to 97 atoms): 386 to 578 s each on 8 vCPUs (AMD EPYC, Intel Xeon).", "r²SCAN+rVV10 single point, with a search for lower electronic states, in the DFT code, 6 runs (155 to 156 atoms): 61 to 97 s each on one H200.", "rev-vdW-DF2 single point, with a search for lower electronic states, in the DFT code, 5 runs (155 to 156 atoms): 28 to 46 s each on one H200.", "RPBE+D4 single point, with a search for lower electronic states, in the DFT code, 5 runs (155 to 156 atoms): 28 to 47 s each on one H200.", "r²SCAN+rVV10 relaxation, 7 runs (155 to 156 atoms): 24 to 45 s each on one H200."]}